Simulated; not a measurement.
{"series": "Ba on Ta's site in different crystals", "what_changes": "the host, in order of its band gap", "about": "These values are gathered from the members' own records, and the series may have further members that aren't given here. A pair of members is compared in the methods that have both. The methods disagree on it if two put it in opposite orders, each by more than any stated margin, and it's otherwise too close to tell if one is within that margin. Signs are counted likewise. A percentage is null where the mean size is within the margin. Agreement between methods doesn't show that they're right.", "quantities": [{"quantity": "the donor level, at which it stops being positive, in eV below the conduction-band bottom", "methods_and_checks": ["Each member is one guest atom in a supercell at one k-point, corrected for the cell's size, and usually by a larger cell in r²SCAN, which in narrow gaps has four. With VASP its structures were searched for in PBEsol and relaxed in r²SCAN, with rVV10 where that is named. The hybrids HSE06 and DD-RSH-CAM, in our DFT code, start mainly from those and from each other's, and r²SCAN's levels are set against HSE06's band edges, so the three aren't independent. Spin–orbit coupling is left out. Where an element has several sites, members may be on different ones. A value that isn't settled is left out, and the members' own records have further doubts. On 104 measured levels r²SCAN was 14% of the gap off on average, which passed our mark. It missed on 3d metals on a site and in Ge. On 105 measured levels HSE06 was 13% of the gap off on average, which passed our mark. It missed on 3d metals on a site, on interstitials and in Ge. On 98 measured levels DD-RSH-CAM was 16% of the gap off on average, which passed our mark. It missed on 3d metals on a site, on interstitials, in Ge, on single acceptors, on interstitial hydrogen and on 3d metals. The tests of the method as it's run here weren't blind: the calculation, and our rules for which values count, were refined after results on those cases had been seen, though nothing was fitted to them. In earlier blind tests against measurement, all three passed our mark on hydrogen and missed it on single donors, and r²SCAN passed it on 3d metals and missed it on single acceptors. A level in the gap is never negative, so the tally of signs says nothing here."], "members": [{"member": "Ta3N5 (Cmcm)", "note": "It is (+1/−1) in r²SCAN. It is (+1/−3) in HSE06 and DD-RSH-CAM.", "r²SCAN": 1.12, "HSE06": 0.92, "DD-RSH-CAM": 0.89}, {"member": "SrBi2Ta2O9 (Cmc2_1)", "note": "It is (+1/−1) in each method.", "r²SCAN": 2.68, "HSE06": 2.56, "DD-RSH-CAM": 2.79}, {"member": "LiTaO3 (R3c)", "note": "It is (+1/−1) in each method.", "r²SCAN": 3.87, "HSE06": 3.74, "DD-RSH-CAM": 4.04}], "agreement": {"margin": 0.05, "all methods": {"on_each_member's_sign": {"agree": 3, "disagree": 0}, "on_each_pair's_order": {"agree": 3, "disagree": 0}}, "HSE06 against r²SCAN": {"on_each_member's_sign": {"agree": 3, "disagree": 0}, "on_each_pair's_order": {"agree": 3, "disagree": 0}, "mean_difference": -0.15, "mean_absolute_difference_as_percent_of_the_mean_size": 5.9, "mean_absolute_difference_in_changes_between_members_as_percent_of_their_mean_size": 2.9}, "DD-RSH-CAM against r²SCAN": {"on_each_member's_sign": {"agree": 3, "disagree": 0}, "on_each_pair's_order": {"agree": 3, "disagree": 0}, "mean_difference": 0.0167, "mean_absolute_difference_as_percent_of_the_mean_size": 6.6, "mean_absolute_difference_in_changes_between_members_as_percent_of_their_mean_size": 14.5}}}, {"quantity": "the acceptor level, at which it turns negative, in eV above the valence-band top", "methods_and_checks": ["Each member is one guest atom in a supercell at one k-point, corrected for the cell's size, and usually by a larger cell in r²SCAN, which in narrow gaps has four. With VASP its structures were searched for in PBEsol and relaxed in r²SCAN, with rVV10 where that is named. The hybrids HSE06 and DD-RSH-CAM, in our DFT code, start mainly from those and from each other's, and r²SCAN's levels are set against HSE06's band edges, so the three aren't independent. Spin–orbit coupling is left out. Where an element has several sites, members may be on different ones. A value that isn't settled is left out, and the members' own records have further doubts. On 104 measured levels r²SCAN was 14% of the gap off on average, which passed our mark. It missed on 3d metals on a site and in Ge. On 105 measured levels HSE06 was 13% of the gap off on average, which passed our mark. It missed on 3d metals on a site, on interstitials and in Ge. On 98 measured levels DD-RSH-CAM was 16% of the gap off on average, which passed our mark. It missed on 3d metals on a site, on interstitials, in Ge, on single acceptors, on interstitial hydrogen and on 3d metals. The tests of the method as it's run here weren't blind: the calculation, and our rules for which values count, were refined after results on those cases had been seen, though nothing was fitted to them. In earlier blind tests against measurement, all three passed our mark on hydrogen and missed it on single donors, and r²SCAN passed it on 3d metals and missed it on single acceptors. A level in the gap is never negative, so the tally of signs says nothing here."], "members": [{"member": "Ta3N5 (Cmcm)", "note": "It is (+1/−1) in r²SCAN. It is (+1/−3) in HSE06 and DD-RSH-CAM.", "r²SCAN": 1.15, "HSE06": 1.35, "DD-RSH-CAM": 1.42}, {"member": "SrBi2Ta2O9 (Cmc2_1)", "note": "It is (+1/−1) in each method.", "r²SCAN": 1.08, "HSE06": 1.2, "DD-RSH-CAM": 1.64}, {"member": "LiTaO3 (R3c)", "note": "It is (+1/−1) in each method.", "r²SCAN": 1.57, "HSE06": 1.69, "DD-RSH-CAM": 2.5}], "agreement": {"margin": 0.05, "all methods": {"on_each_member's_sign": {"agree": 3, "disagree": 0}, "on_each_pair's_order": {"agree": 2, "disagree": 1}}, "HSE06 against r²SCAN": {"on_each_member's_sign": {"agree": 3, "disagree": 0}, "on_each_pair's_order": {"agree": 3, "disagree": 0}, "mean_difference": 0.147, "mean_absolute_difference_as_percent_of_the_mean_size": 11.6, "mean_absolute_difference_in_changes_between_members_as_percent_of_their_mean_size": 16.3}, "DD-RSH-CAM against r²SCAN": {"on_each_member's_sign": {"agree": 3, "disagree": 0}, "on_each_pair's_order": {"agree": 2, "disagree": 1}, "mean_difference": 0.587, "mean_absolute_difference_as_percent_of_the_mean_size": 46.3, "mean_absolute_difference_in_changes_between_members_as_percent_of_their_mean_size": 134.7}}}, {"quantity": "formation energy from the elements at 0 K, with the Fermi level in mid-gap, in eV", "methods_and_checks": ["The guest comes from its element at 0 K, and any atom that it replaces returns to its own, so no compound limits their chemical potentials. The Fermi level is in the middle of HSE06's gap, and each method has its own lowest charge there. The elements have r²SCAN's structures and magnetic orders in each method, but for weak moments and moves worth under 0.05 eV, and any change that r²SCAN found in a larger supercell is added in each. Unless it's noted otherwise, the r²SCAN and rev-vdW-DF2 values are VASP's, shifted by our DFT code's difference from it on single points in r²SCAN. The HSE06 value comes from the same code and supercells as its levels, with no dispersion forces. The rev-vdW-DF2 value comes from single points in VASP on r²SCAN's structures and spins, at each charge within 0.5 eV of the lowest in r²SCAN. HSE06's and rev-vdW-DF2's formation energies haven't been checked against measurements."], "members": [{"member": "Ta3N5 (Cmcm)", "note": "The charge in mid-gap is +1 in r²SCAN, +1 in HSE06, −3 in rev-vdW-DF2. HSE06's value rests on elemental Ta, and a hybrid is poorly suited to a metal with partly filled d bands.", "r²SCAN": 6.41, "HSE06": 6.24, "rev-vdW-DF2": 5.65}, {"member": "SrBi2Ta2O9 (Cmc2_1)", "note": "HSE06's value rests on elemental Ta, and a hybrid is poorly suited to a metal with partly filled d bands.", "r²SCAN": 7.53, "HSE06": 7.55, "rev-vdW-DF2": 6.95}, {"member": "LiTaO3 (R3c)", "note": "HSE06's value rests on elemental Ta, and a hybrid is poorly suited to a metal with partly filled d bands.", "r²SCAN": 7.37, "HSE06": 7.57, "rev-vdW-DF2": 6.89}], "agreement": {"margin": 0.1, "all methods": {"on_each_member's_sign": {"agree": 3, "disagree": 0}, "on_each_pair's_order": {"agree": 2, "disagree": 0, "too_close_to_tell": 1}}, "HSE06 against r²SCAN": {"on_each_member's_sign": {"agree": 3, "disagree": 0}, "on_each_pair's_order": {"agree": 2, "disagree": 0, "too_close_to_tell": 1}, "mean_difference": 0.0167, "mean_absolute_difference_as_percent_of_the_mean_size": 1.8, "mean_absolute_difference_in_changes_between_members_as_percent_of_their_mean_size": 33.0}, "rev-vdW-DF2 against r²SCAN": {"on_each_member's_sign": {"agree": 3, "disagree": 0}, "on_each_pair's_order": {"agree": 2, "disagree": 0, "too_close_to_tell": 1}, "mean_difference": -0.607, "mean_absolute_difference_as_percent_of_the_mean_size": 8.5, "mean_absolute_difference_in_changes_between_members_as_percent_of_their_mean_size": 25.0}}}]}